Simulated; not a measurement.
{"formula": "Ti6Rh5Pd", "space_group": "Immm", "property": "Bader charges", "method": {"name": "r²SCAN, with Bader's analysis of the density", "program": "our DFT code", "known_error": "In our tests on over 100 crystals, our DFT code's and VASP's mean charges of an element differed by 0.01 e in the median, and by about 0.3 e at most, in perchlorates, where our DFT code's match a calculation with all the electrons."}, "notes": ["Sites are numbered by element in the order of the structure's list, and are given only where an element's atoms differ by 0.05 e or more.", "A Bader charge is not an oxidation state: in a salt it's usually smaller, and in an alloy it also counts how the atoms share the space.", "Our own script averages the atoms' charges, and gives any maximum of the density on a bond between two like atoms of a non-metal or metalloid to those atoms.", "Electrons between the atoms, as in an electride, count as an atom's unless the density has a maximum there."], "caution": "The crystal's structure or ground state is in some doubt; see the notes after the results.", "structure": {"cell": {"a": 4.139, "b": 6.946, "c": 12.395}, "sites": [["Ti", "4g", 0, 0.2421, 0], ["Ti", "8l", 0, 0.2533, 0.3317], ["Rh", "2b", 0, 0.5, 0.5], ["Rh", "4i", 0, 0, 0.1691], ["Rh", "4j", 0.5, 0, 0.3373], ["Pd", "2c", 0.5, 0.5, 0]], "relaxed_in": "r²SCAN", "starting_structure": "a calculated one from the Alexandria database"}, "values": {"mean_charges_e": {"Ti": 1.39, "Rh": -1.43, "Pd": -1.23}, "charges_of_unlike_sites_e": {"Rh1": -1.51, "Rh2": -1.43, "Rh3": -1.39}, "mean_basin_volumes_Å3": {"Ti": 9.8, "Rh": 20.0, "Pd": 19.3}}, "ground_state": {"method": "r²SCAN", "program": "our DFT code", "energy_above_hull_meV_per_atom": 34, "magnetic_order": "antiferromagnetic"}, "notes_on_the_results": {"notes": ["The remaining notes are on the crystal's structure and ground state.", "Only some starts reach its moments, and DFT often gives such a metal moments that the real one lacks, so this one's may not be real."]}, "run_times": {"this_property": ["Our DFT code, r²SCAN single point with Bader charges (24 atoms, 240 k-points, spin-polarised): 84 s on 16 vCPUs (AMD EPYC)."]}}